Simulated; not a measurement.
{"fragment": "CH3C(C)CHC", "formula": "C5H4", "covered_by": "O*, 12 in the cell, or 11.8 a nm²", "face": "Ru(0001)", "about": "Part of a network of reactions for the thermal atomic layer deposition of Ru on itself. The slab was cut from the crystal at rev-vdW-DF2's lattice (a = 2.711, c = 4.276 Å), and is 6.4 Å thick, with its lowest 50% of atoms held. In rev-vdW-DF2's tests of this slab with Cl, CO and an adatom, a finer k-mesh than the energies' moved an energy of adsorption by up to 0.01 eV (0.5%), a wider cell (where the site was the same) by 0.01 eV (0.6%), and more held layers by 0.07 eV (3.3%), where the percentages are of those energies' mean size.", "method": "Plane-wave PAW DFT in our DFT code. rev-vdW-DF2 made the structures and vibrations, from starts that learned potentials proposed, and r²SCAN+rVV10, optB88-vdW and RPBE are single points on those structures. optB88-vdW is close kin to rev-vdW-DF2, so their agreement shows little. RPBE has no dispersion, so it binds large fragments too weakly, to the slab and to each other. A star marks what is adsorbed. Energies are electronic, with no zero-point energy unless they say so. PET-MAD ran with D3 dispersion. The slab is Ru64, with its lowest 32 atoms held, in a cell of 1.02 nm² by 25 Å, with a dipole correction. Its k-mesh is 2×2 shifted for structures and 3×3 shifted for energies, which are extrapolated from a Gaussian smearing of 0.2 eV. Each energy had a search for lower electronic states. rev-vdW-DF2's also tested for a magnet, and the other methods have spin only where it found one. In a bond or a structure the slab's atoms are marked (s) and the layer's (l), and z is from the slab's highest atom under the layer alone. Atoms count as bonded within 1.22 times the sum of their covalent radii plus 0.1 Å, and hollows of different stacking aren't told apart. Wavenumbers are with the slab held still, so by the reduced mass the stretch of a bond to one of its atoms is too low, by up to about half where that atom is much the lighter. The layer is held still too, so the stretch of a heavy atom's bond to one of its light atoms can be several times too low. The layer's copies are spectators, and whatever the equation names is added to them. Every structure has that same count, which stay whole on the slab but are arranged anew, and its energy is taken against the layer alone, as its own search arranged it, which needn't be the lowest way. What is added can squeeze the spectators into the rest of a small cell, which can cost more than on a wide face at this coverage. Only a metal atom that is added, bare or in a complex, may bond to spectators, and not if one of its ligands is their like. Any other bond to one counts as another species, and so as another step. Whether such a layer would form, or last at a process's temperature, isn't tested here.", "the_layer_alone_in_rev-vdW-DF2": {"copies_by_their_bonds": {"O to 3 Ru": 12}}, "known_errors": ["Against 9 binding energies of H, O and small molecules on Ru, Rh and Ir, derived from measurements, the mean absolute error was 0.33 eV (29% of the mean size) in rev-vdW-DF2, 0.49 (43%) in r²SCAN+rVV10, 0.33 (29%) in optB88-vdW and 0.29 (25%) in RPBE. In rev-vdW-DF2, all of them were too strong. RPBE's error is mostly that of NH₃ and two alkanes, which it binds too weakly or not at all. In rev-vdW-DF2, 7 differences between them of over 0.2 eV (0.61 on average) were 25% off, and 100% had the right sign. So rev-vdW-DF2 missed our pass mark (0.2 eV and 25%, with differences under 50% off and 85% right in sign). Trends between faces are barely tested. No measured case had a halogen, a precursor or a large ligand, or was on Mo or a compound.", "That check is of clean faces. Among spectators only two values were checked, water's binding among O on Ru and CO's barrier to burning among O on Rh (with 0.44 of a layer, against the measured 0.5), and the mean absolute error was 0.18 eV (20% of the mean size) in rev-vdW-DF2, 0.33 (37%) in r²SCAN+rVV10, 0.18 (21%) in optB88-vdW and 0.27 (30%) in RPBE. These are too few for a pass.", "A lower arrangement may exist. A fragment that is no step's reactant has seldom had such a start.", "Of 161 random states and tops on covered faces, a search twice as long from another seed found one lower by over 0.1 eV for 29 (18%), by 1.12 eV at most, and only a higher one for 25. It found one for 1 of the 2 that had none.", "In 14 random cases with no spin in the narrower cells, VASP's r²SCAN+rVV10 gave the saddles' heights over their two ends within 0.008 eV of this program's on average (1.0% of their mean size), and 0.04 eV at worst."], "search": "The learned potential PET-MAD relaxed 56 starts, and then 32 changes to the lowest. Some were set aside, as it broke up (7 starts); it bonded to a spectator (7 starts); a spectator rose out of contact with the slab (4 starts). Another learned potential relaxed the lowest again. DFT relaxed 4 of the proposed structures.", "reaction": "5 CH4(g) → CH3C(C)CHC* + 8 H2(g)", "its_energy_eV": {"covered": {"rev-vdW-DF2": 5.7, "r²SCAN+rVV10": 6.3, "optB88-vdW": 5.78, "RPBE": 7.54, "range": "1.84 eV, 29% of their mean size (0.60 eV without RPBE)", "signs": "agree"}, "clean": {"rev-vdW-DF2": 3.77, "r²SCAN+rVV10": 4.27, "optB88-vdW": 3.92, "RPBE": 5.48}}, "rise_from_the_clean_face_eV": {"rev-vdW-DF2": 1.93, "r²SCAN+rVV10": 2.04, "optB88-vdW": 1.86, "RPBE": 2.06, "range": "0.20 eV, 10% of their mean size (0.18 eV without RPBE)", "signs": "agree"}, "in_rev-vdW-DF2": {"bonded": "C to 3 Ru (×2)", "bonded_on_the_clean_face": "C to 3 Ru (×2); C to 1 Ru (×2)", "bonds_to_the_slab_Å": {"C1–Ru(s)": [2.0, 2.01, 2.06], "C5–Ru(s)": [2.0, 2.01, 2.03]}, "own_bonds_Å": {"C1–C2": 1.44, "C2–H3": 1.09, "C2–C4": 1.38, "C4–C5": 1.45, "C4–C6": 1.49, "C6–H7": 1.1, "C6–H8": 1.1, "C6–H9": 1.1}, "bader_charge_e": -0.43, "bader_charges_e": {"C1": -0.38, "C2": 0.04, "H3": 0.08, "C4": 0.06, "C5": -0.39, "C6": 0.04, "H7": 0.02, "H8": 0.06, "H9": 0.05}, "work_function_eV": {"the_layer_alone": 6.48, "with_it": 5.47}, "wavenumbers_cm-1": "90 149 167 259 311 405 419 550 557 623 675 700 795 946 991 1010 1118 1202 1288 1353 1409 1415 1469 2940 2988 3043 3076", "to_the_nearest_spectators_Å": ["C5–O(l) 2.64", "C1–O(l) 2.74", "C1–O(l) 2.81"], "structure_Å": "C1 0.00 0.00 1.29; C2 -0.55 0.10 2.62; H3 0.07 0.25 3.51; C4 -1.93 0.09 2.64; C5 -2.47 -0.01 1.30; C6 -2.81 0.28 3.83; H7 -2.23 0.37 4.75; H8 -3.44 1.17 3.69; H9 -3.50 -0.58 3.92; Ru(s) 0.10 1.59 0.00; Ru(s) 1.45 -0.76 0.12; Ru(s) -1.24 -0.79 -0.07; Ru(s) -3.92 -0.78 0.13; Ru(s) -2.57 1.57 0.03; O(l) -1.25 -2.36 1.20; O(l) -1.20 2.46 1.24; O(l) 1.49 -2.38 1.27"}, "run_times": ["a search for a fragment's layers with the learned potential PET-MAD (82 atoms): 707 s on 16 vCPUs (AMD EPYC).", "anneals by molecular dynamics, and relaxations with a learned potential, and not DFT (76 atoms): 113 s on one shared H100.", "relaxations with a learned potential, and not DFT, 2 runs (76 to 85 atoms): 1 s each on one shared H100.", "rev-vdW-DF2 relaxation of a slab in our DFT code, 8 runs (76 to 85 atoms): 34 to 190 s each on 16 vCPUs (AMD EPYC, Intel Xeon).", "rev-vdW-DF2 single point on a slab in our DFT code, with a search for lower electronic states, 4 runs (76 to 85 atoms): 18 to 403 s each on 16 vCPUs (AMD EPYC).", "a search for a fragment's poses with the learned potential PET-MAD (73 atoms): 247 s on 16 vCPUs (AMD EPYC).", "a search for a fragment's poses among spectators with the learned potential PET-MAD (85 atoms): 219 s on 16 vCPUs (AMD EPYC).", "r²SCAN+rVV10 single point on a slab in our DFT code, with a search for lower electronic states, 2 runs (76 to 85 atoms): 155 to 174 s each on 16 vCPUs (AMD EPYC).", "optB88-vdW single point on a slab in our DFT code, with a search for lower electronic states, 2 runs (76 to 85 atoms): 57 to 67 s each on 16 vCPUs (AMD EPYC).", "RPBE single point on a slab in our DFT code, with a search for lower electronic states, 2 runs (76 to 85 atoms): 37 to 51 s each on 16 vCPUs (AMD EPYC).", "rev-vdW-DF2 force constants of an adsorbate by finite differences in our DFT code, 2 runs (85 atoms): 630 to 1,020 s each on 16 vCPUs (AMD EPYC)."]}